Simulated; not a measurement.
{"material": "amorphous Si₅₆Al₃₀B₁₄ oxide", "nominal_atomic_percent": {"Al": 10.79, "B": 5.04, "O": 64.03, "Si": 20.14}, "how_its_cells_were_made": "The learned potential PET-MAD-S 1.6 cooled 6 melts of about 101 atoms (starting temperature 4200 to 4500 K) at 120 K/ps, with its pressure corrected to DFT's, to 45% of their starting temperature, and then to 300 K in a few ps. VASP, in r²SCAN+rVV10 without spin, then relaxed each glass's atoms and volume at 0 K. Springs kept the hot anions from pairing. So fast a quench leaves more disorder than a real glass has, and the composition may really crystallise or unmix.", "cell": "Number 2 of 6. One cell's values scatter about the glass's.", "atoms_in_the_cell": {"Al": 11, "B": 5, "O": 64, "Si": 20}, "structure": {"method": "A learned potential's quench, last relaxed in r²SCAN+rVV10 by our DFT code.", "cubic_cell_side_angstrom": 11.141, "positions_angstrom": {"Al": [[2.9, 8.28, 0.6], [2.98, 3.43, 10.88], [9.68, 0.95, 1.26], [0.69, 10.44, 1.77], [8.35, 8.83, 6.72], [9.2, 5.26, 9.36], [2.47, 9.53, 4.53], [6.29, 6.54, 5.53], [2.24, 5.6, 1.97], [3.24, 2.59, 3.18], [10.63, 6.29, 0.33]], "B": [[10.99, 3.84, 7.66], [6.42, 5.94, 8.36], [7.86, 1.58, 6.84], [7.9, 5.02, 0.62], [2.73, 5.79, 10.63]], "O": [[8.43, 1.54, 2.22], [6.62, 2.99, 3.39], [2.56, 0.06, 5.24], [9.97, 10.31, 1.62], [9.53, 8.48, 3.42], [5.22, 5.58, 9.01], [1.11, 3.27, 7.86], [4.21, 1.92, 4.49], [1.72, 9.4, 1.01], [7.6, 5.53, 8.88], [10.51, 6.54, 9.65], [2.28, 7.01, 10.7], [1.71, 1.81, 3.4], [9.17, 5.18, 0.06], [7.51, 3.81, 1.06], [7.81, 8.68, 1.39], [3.24, 6.79, 7.52], [0.68, 0.33, 10.04], [10.15, 4.01, 8.68], [3.15, 5.01, 0.57], [4.14, 8.91, 10.72], [10.64, 4.28, 6.39], [7.77, 6.61, 3.02], [0.37, 11.07, 7.51], [3.11, 7.15, 2.24], [6.25, 6.65, 7.23], [0.4, 0.99, 1.35], [6.09, 1.63, 1.1], [5.52, 7.77, 2.07], [9.74, 6.22, 4.82], [7.28, 2.41, 5.92], [5.2, 10.64, 8.91], [10.22, 7.83, 0.94], [2.06, 3.33, 5.48], [11.06, 0.89, 5.2], [0.25, 4.48, 3.95], [3.64, 4.21, 7.29], [2.72, 4.42, 3.26], [2.64, 10.29, 8.94], [3.62, 2.45, 1.47], [7.73, 7.76, 5.32], [8.94, 3.72, 4.37], [2.77, 4.99, 9.5], [1.97, 5.98, 5.33], [3.22, 1.71, 7.06], [0.32, 8.99, 9.09], [6.76, 4.92, 5.2], [4.92, 6.93, 4.49], [9.9, 1.85, 10.92], [5.02, 11.12, 6.27], [9.45, 10.05, 6.11], [0.63, 6.96, 7.4], [2.06, 8.51, 5.81], [9.24, 1.41, 6.93], [4.43, 2.71, 10.29], [3.83, 9.18, 3.58], [1.11, 10.35, 3.53], [7.06, 6.12, 0.65], [4.02, 0.27, 11.1], [9.33, 7.89, 7.81], [1.39, 2.83, 10.75], [6.86, 9.5, 7.23], [0.66, 5.6, 1.36], [7.04, 0.92, 7.71]], "Si": [[7.36, 3.52, 4.74], [7.18, 2.49, 1.95], [1.23, 0.67, 4.35], [8.75, 7.27, 4.14], [10.11, 4.64, 4.92], [0.36, 1.64, 10.91], [4.65, 1.69, 0.38], [10.26, 0.22, 6.49], [1.03, 10.44, 8.86], [7.01, 7.3, 1.74], [9.36, 8.8, 1.82], [3.99, 10.28, 9.91], [4.38, 7.72, 3.21], [2.48, 3.13, 7.02], [1.72, 4.59, 4.58], [1.98, 7.1, 6.53], [3.81, 5.47, 8.27], [6.03, 10.8, 7.54], [3.89, 0.99, 5.76], [10.77, 7.68, 8.46]]}}, "density": {"method": "The volume that VASP's r²SCAN+rVV10 gave after the learned potential's quench.", "known_error": "It was 4% from the measured density (root mean square) in 45 oxide glasses and dense films.", "g_per_cm3": 2.33}, "thermal_conductivity": {"method": "Calculated by the harmonic theory of Allen and Feldman, in r²SCAN+rVV10 without spin, by our plane-wave PAW DFT code. That relaxed the cell's atoms again at its volume, to 0.003 eV/Å, and found its force constants by perturbation theory, at 500 eV and Γ. They were interpolated to 4×4×4 wavevectors, with the long-ranged forces of the Born charges. A mode's diffusivity sums its couplings to the others by the heat flux, and we gave that sum's delta function a Gaussian's standard deviation of 1.5 meV, which is four spacings of the lower half of the modes. The modes have Bose–Einstein statistics, and the structure is frozen at every temperature. Anharmonicity, the long free paths of sound waves, any electrons' heat and a film's interfaces are left out.", "known_error": "It usually reads low, and it failed its check on films. For about 55 bulk oxide glasses at room temperature, it gave a median 0.8 of the measured value, and 0.65 to 1.1 for eight in ten. About a quarter of those were measured as diffusivities, which we multiplied by our own heat capacities. For 19 oxide and nitride films the median was 0.8 too, but that range was 0.5 to 1.6, and it predicted the changes between one laboratory's films no better than assuming none. In–Zn and In–Ga–Zn oxides read 0.45 to 0.75, and no oxide of Hf or Zr could be checked. Other temperatures are nearly unchecked, and the cold values can be much lower still, as Si₃N₄'s was at 100 K.", "at_300_k_w_per_m_k": 0.875, "along_x_y_and_z_at_300_k_w_per_m_k": [1.01, 0.813, 0.801], "by_temperature_w_per_m_k": {"100 K": 0.43, "150 K": 0.601, "200 K": 0.722, "250 K": 0.81, "300 K": 0.875, "400 K": 0.965, "500 K": 1.02, "600 K": 1.06}}, "dielectric_response": {"method": "Perturbation theory in r²SCAN+rVV10 by our DFT code, on a shifted 2×2×2 mesh, with the ions' part from the harmonic modes at Γ. One soft mode can dominate that part in a cell.", "known_error": "These weren't themselves checked against measurements. In 356 oxide cells both constants were a median 2% above those of a method in VASP, whose static constant erred by about 25% against measured oxides. That one was 1.6 to 1.8 times too high for five of nine films with much La or Zr, and only 0.4 to 0.6 of the four highest measured constants, those of Nb₂O₅, SrTa₂O₆, LaLuO₃ and a bismuth borate.", "electronic_dielectric_constant": 2.27, "static_dielectric_constant": 4.66, "mean_born_charges_e": {"Al": 2.67, "B": 2.24, "O": -1.63, "Si": 3.19}}, "run_times": ["r²SCAN+rVV10 relaxation, perturbation theory with a field and Allen–Feldman sums in our DFT code (100 atoms): 403 s on 16 vCPUs (AMD EPYC)."]}